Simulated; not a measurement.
{"series": "Al(CH3)2Cl* + CuI* → Al(CH3)2ClI* + Cu*, on the clean faces of conductors", "what_changes": "the face", "about": "These values are gathered from the members' own records, and the series may have further members that aren't given here. A pair of members is compared in the methods that have both. The methods disagree on it if two put it in opposite orders, each by more than any stated margin, and it's otherwise too close to tell if one is within that margin. Signs are counted likewise. A percentage is null where the mean size is within the margin. Agreement between methods doesn't show that they're right.", "quantities": [{"quantity": "the reaction's energy, in eV", "methods_and_checks": ["Plane-wave PAW DFT. rev-vdW-DF2 made the structures and vibrations, from starts that learned potentials proposed, and r²SCAN+rVV10, optB88-vdW and RPBE are single points on those structures. optB88-vdW is close kin to rev-vdW-DF2, so their agreement shows little, and RPBE has no dispersion, so it binds large fragments too weakly. A star marks what is adsorbed. Each fragment is alone in its cell on a clean face, where a film that grows is crowded and rough. Energies are electronic, with no zero-point energy unless they say so. Against 9 binding energies of H, O and small molecules on Ru, Rh and Ir, derived from measurements, the mean absolute error was 0.33 eV (29% of the mean size) in rev-vdW-DF2, 0.49 (43%) in r²SCAN+rVV10, 0.33 (29%) in optB88-vdW and 0.29 (25%) in RPBE. In rev-vdW-DF2, all of them were too strong. RPBE's error is mostly that of NH₃ and two alkanes, which it binds too weakly or not at all. In rev-vdW-DF2, 7 differences between them of over 0.2 eV (0.61 on average) were 25% off, and 100% had the right sign. So rev-vdW-DF2 missed our pass mark (0.2 eV and 25%, with differences under 50% off and 85% right in sign). Trends between faces are barely tested. No measured case had a halogen, a precursor or a large ligand, or was on Mo or a compound. In all 26 whole reactions that were checked against tabulated enthalpies (of metal halides, carbonyls and RuO₄), all four methods put the way from the gaseous precursor to the film too far uphill, by a mean 1.6 to 1.9 eV a molecule (47% to 57% of the mean size). Their spread doesn't show this error, and how it's shared among the steps is unknown."], "members": [{"member": "η₂-CuAl(001)", "rev-vdW-DF2": 0.66, "r²SCAN+rVV10": 0.96, "optB88-vdW": 0.53, "RPBE": 0.56}, {"member": "θ-CuAl₂(001)", "note": "Cu* moves distant atoms of the slab by up to 0.63 Å, so its energy may include a change of the face itself.", "rev-vdW-DF2": 0.35, "r²SCAN+rVV10": 0.3, "optB88-vdW": 0.26, "RPBE": 0.36}, {"member": "θ-CuAl₂(101)", "rev-vdW-DF2": 0.38, "r²SCAN+rVV10": 0.53, "optB88-vdW": 0.34, "RPBE": 0.26}]}, {"quantity": "the barrier, as the rise from the reactants to the highest of them, the top and the products, in eV"}]}